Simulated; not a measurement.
{"material": "amorphous Hf₀.₈Sc₀.₂O₁.₉ on monolayer WSe₂", "family": "amorphous insulators on monolayer channels", "design": {"channel": "WSe2", "host": "Hf", "guest": "Sc", "share": 0.2, "nitrogen": 0}, "what": "one periodic stack of amorphous Hf₀.₈Sc₀.₂O₁.₉ and monolayer WSe₂, with two interfaces", "formula": "Hf32Sc8W12H8O80Se24", "method": "A stack is periodic, with one perfect trigonal prismatic sheet of 12 formula units between the two faces of a film of the insulator. The film was melted and quenched alone by the learned potential PET-MAD, with every mass set to 25 u, and four hydrogens on each face, which extra anions balance (two H₂O in an oxide). Restraints kept it within 21 Å, the anions apart, and each hydrogen on an anion near its face. That potential, with D3's dispersion, laid the sheet on the film and set the stack's height. Then r²SCAN+rVV10 relaxed its atoms for up to about eight steps at Γ, and r²SCAN at one other k-point lined up the sheet and the film's middle by the potentials at their atoms. The insulator's edges are medians over 6 cells of the glass alone, which PET-MAD quenched and r²SCAN relaxed. They are from PBE0 with 1/ε∞ of exact exchange, in one snapshot of PET-MAD's zero-point and 300 K vibrations. The sheet is cut from the 2H crystal, as r²SCAN+rVV10 relaxes that. Its edges are the free sheet's in HSE06, each moved as spin–orbit coupling moves r²SCAN's. The code is our DFT code, but for the crystal, the spin–orbit shifts and the glass's ε∞, which are VASP's.", "check_against_measurements": {"summary": "This method failed its check, against 20 barriers for holes by photoemission on MoS₂ and WS₂ of one or more layers. A change of insulator was 1.31 eV off (root mean square), where 0.5 was allowed and predicting no change gives 1.28. The values were 1.0 eV off, and the worst, one each of TiO₂ and ZnO, 2.5 eV. Three changes of channel on silica were 0.95 eV off, against 0.57. Six conduction edges by internal photoemission were from 0.4 eV too low to 1.4 eV too high. These figures are from before hydrogen was tethered to the anions in the melt. The channel's gap, which the barrier for electrons subtracts, is unchecked, as are the density, the permittivity and the bonds.", "properties": {}}, "caveats": ["The barriers rest on the dipoles of the film's faces, which the potential and the assumed amount of hydrogen set, and the standard errors leave that out. The potential feels no long-range field, and nothing keeps a film unpolarised. So a stack's barriers are for the film's middle, between faces whose own can differ by 2 eV. An insulator that is grown on a sheet may meet it quite differently, and its screening of the sheet's gap isn't included.", "A stack has a gap if r²SCAN gives it over 0.3 eV at its one k-point. The others are averaged in, and the mean is unsound if they are the majority.", "By our own rule, a cell is partly crystallised if its cations' strongest Bragg peak is over half a perfect crystal's. Glassy ones have 0.15 to 0.4 of it, and some lie between.", "The hybrid's gaps of these glasses can miss those of real films by about 2 eV either way. Silica's is 9.9 eV against a measured 8.9 (Afanas'ev and Stesmans, 2000).", "The quick quench leaves defects in some films, such as molecules of water, or silicon with under four anions."], "this_stack": {"electron_barrier_ev": 1.549, "hole_barrier_ev": 2.924, "r2scan_gap_at_one_k_point_ev": 2.27}, "mean_of_all_stacks": {"electron_barrier_ev": 1.656, "hole_barrier_ev": 2.814, "percent_with_a_gap": 100.0}, "partly_crystallised": false, "strongest_bragg_peak_of_the_cations": 0.372, "closest_pair_across_without_hydrogen": {"atoms": "Se–O", "angstrom": 2.91}, "hydrogens_on_no_anion": 0, "quench_ps": 14.4, "structure_from_learned_potential": {"lattice_angstrom": [[11.424, 0.0, 0.0], [-5.712, 9.894, 0.0], [0.0, 0.0, 22.901]], "sites_fractional": [["W", 0.1358, 0.6588, 0.0828], ["Se", 0.8046, 0.3272, 0.0094], ["Se", 0.801, 0.3252, 0.155], ["W", 0.3024, 0.9921, 0.0818], ["Se", 0.9699, 0.6592, 0.0098], ["Se", 0.9691, 0.6591, 0.1552], ["W", 0.1351, 0.1581, 0.0832], ["Se", 0.8028, 0.8247, 0.0095], ["Se", 0.8033, 0.8263, 0.1551], ["W", 0.3019, 0.4918, 0.0836], ["Se", 0.9709, 0.1602, 0.0097], ["Se", 0.9687, 0.158, 0.1558], ["W", 0.4688, 0.8261, 0.0823], ["Se", 0.1352, 0.4906, 0.0118], ["Se", 0.1355, 0.4925, 0.1561], ["W", 0.4671, 0.3252, 0.0825], ["Se", 0.1356, 0.9924, 0.0097], ["Se", 0.1365, 0.9916, 0.1551], ["W", 0.6359, 0.6602, 0.0829], ["Se", 0.2999, 0.3246, 0.0108], ["Se", 0.3022, 0.325, 0.1561], ["W", 0.8047, 0.9926, 0.0818], ["Se", 0.4682, 0.6593, 0.011], ["Se", 0.4696, 0.6604, 0.1555], ["W", 0.6368, 0.1601, 0.0812], ["Se", 0.3019, 0.8244, 0.0094], ["Se", 0.3031, 0.8267, 0.1547], ["W", 0.803, 0.4926, 0.0824], ["Se", 0.4688, 0.1595, 0.0089], ["Se", 0.4696, 0.1598, 0.1533], ["W", 0.9693, 0.8257, 0.0824], ["Se", 0.6336, 0.4922, 0.0114], ["Se", 0.6355, 0.4921, 0.1552], ["W", 0.9688, 0.3248, 0.0834], ["Se", 0.6363, 0.9919, 0.0092], ["Se", 0.638, 0.9933, 0.153], ["Hf", 0.421, 0.108, 0.8172], ["Hf", 0.6606, 0.9933, 0.4076], ["Hf", 0.505, 0.6478, 0.3898], ["O", 0.3754, 0.1041, 0.6341], ["O", 0.8364, 0.6685, 0.6725], ["O", 0.1488, 0.2475, 0.3619], ["O", 0.2912, 0.1822, 0.4996], ["O", 0.3594, 0.2359, 0.8529], ["O", 0.0286, 0.9, 0.866], ["Sc", 0.3959, 0.401, 0.5002], ["O", 0.4317, 0.4951, 0.9048], ["O", 0.6324, 0.2046, 0.6019], ["O", 0.199, 0.7208, 0.4383], ["O", 0.5819, 0.5409, 0.8049], ["O", 0.0286, 0.4191, 0.4166], ["Hf", 0.2321, 0.6815, 0.6034], ["Hf", 0.3715, 0.0101, 0.3253], ["O", 0.0176, 0.4603, 0.7198], ["O", 0.9385, 0.7578, 0.7742], ["O", 0.4514, 0.2541, 0.7517], ["O", 0.0721, 0.7053, 0.6315], ["O", 0.5861, 0.8977, 0.7302], ["O", 0.4364, 0.0265, 0.7386], ["O", 0.2904, 0.5782, 0.6504], ["O", 0.8478, 0.0261, 0.8211], ["Hf", 0.5457, 0.2294, 0.6867], ["Hf", 0.2219, 0.068, 0.5696], ["Hf", 0.9494, 0.7839, 0.6053], ["O", 0.1858, 0.3579, 0.475], ["O", 0.7252, 0.9656, 0.489], ["O", 0.682, 0.3596, 0.364], ["O", 0.9948, 0.5921, 0.8463], ["O", 0.8373, 0.6216, 0.5563], ["Hf", 0.1039, 0.3309, 0.5598], ["Hf", 0.1044, 0.7952, 0.8292], ["O", 0.3218, 0.3768, 0.7015], ["O", 0.3031, 0.9599, 0.5368], ["O", 0.4995, 0.0403, 0.264], ["Hf", 0.7365, 0.0697, 0.7697], ["O", 0.583, 0.6523, 0.6967], ["Hf", 0.4709, 0.0024, 0.5879], ["Hf", 0.6682, 0.8402, 0.6597], ["O", 0.312, 0.898, 0.8413], ["O", 0.6276, 0.5686, 0.4058], ["Sc", 0.2712, 0.2458, 0.7719], ["Sc", 0.8661, 0.8957, 0.3874], ["O", 0.6609, 0.8297, 0.3664], ["O", 0.8522, 0.9078, 0.6112], ["O", 0.9466, 0.1832, 0.504], ["O", 0.7657, 0.3685, 0.5001], ["O", 0.3092, 0.3906, 0.578], ["O", 0.787, 0.4975, 0.7589], ["O", 0.4785, 0.766, 0.8453], ["Hf", 0.2408, 0.1514, 0.4116], ["Sc", 0.526, 0.3831, 0.3541], ["O", 0.0813, 0.1377, 0.5806], ["O", 0.9029, 0.288, 0.5829], ["O", 0.4857, 0.8155, 0.4382], ["O", 0.3615, 0.1791, 0.3346], ["O", 0.0478, 0.9105, 0.538], ["O", 0.8103, 0.8046, 0.4709], ["Hf", 0.2027, 0.456, 0.7213], ["Hf", 0.0748, 0.7405, 0.3734], ["Hf", 0.7276, 0.6532, 0.7461], ["O", 0.7087, 0.221, 0.7232], ["Hf", 0.9674, 0.611, 0.7103], ["O", 0.4949, 0.0123, 0.3871], ["Hf", 0.4143, 0.8318, 0.7815], ["O", 0.8435, 0.452, 0.6463], ["Hf", 0.8383, 0.4082, 0.4124], ["O", 0.9037, 0.605, 0.4358], ["Hf", 0.5535, 0.7977, 0.5247], ["O", 0.2048, 0.5755, 0.8931], ["O", 0.4407, 0.5996, 0.479], ["O", 0.9652, 0.5492, 0.3368], ["O", 0.5485, 0.0421, 0.5029], ["Hf", 0.5317, 0.4158, 0.8691], ["O", 0.3446, 0.8593, 0.6471], ["O", 0.3087, 0.5671, 0.3754], ["Sc", 0.4518, 0.4983, 0.6388], ["O", 0.7454, 0.5114, 0.892], ["O", 0.7863, 0.2035, 0.428], ["O", 0.1496, 0.5287, 0.5417], ["Hf", 0.7103, 0.4194, 0.579], ["O", 0.2528, 0.9742, 0.4115], ["Hf", 0.8122, 0.4212, 0.8308], ["O", 0.2254, 0.3882, 0.8028], ["Sc", 0.247, 0.9408, 0.6996], ["O", 0.2147, 0.8289, 0.3125], ["O", 0.6092, 0.2826, 0.8472], ["O", 0.07, 0.124, 0.7439], ["O", 0.6074, 0.9349, 0.5992], ["Hf", 0.7526, 0.6121, 0.4743], ["Hf", 0.2176, 0.5489, 0.4501], ["Hf", 0.8792, 0.3005, 0.6671], ["O", 0.0333, 0.0564, 0.4369], ["O", 0.8584, 0.2674, 0.8201], ["Hf", 0.3461, 0.5673, 0.8505], ["O", 0.5699, 0.3963, 0.6431], ["O", 0.9737, 0.8295, 0.354], ["O", 0.2117, 0.0216, 0.7775], ["O", 0.8104, 0.8631, 0.7309], ["Sc", 0.7584, 0.1845, 0.5197], ["O", 0.5911, 0.4628, 0.524], ["O", 0.1005, 0.9663, 0.6528], ["O", 0.4977, 0.5324, 0.3123], ["O", 0.8527, 0.0651, 0.3693], ["Hf", 0.3639, 0.9075, 0.4599], ["Hf", 0.9668, 0.9554, 0.7945], ["Hf", 0.9974, 0.084, 0.6624], ["O", 0.3943, 0.3438, 0.4162], ["O", 0.066, 0.2962, 0.6593], ["O", 0.3059, 0.6318, 0.7669], ["Sc", 0.9237, 0.9912, 0.5168], ["O", 0.8271, 0.0906, 0.6868], ["O", 0.1569, 0.7599, 0.7449], ["O", 0.5749, 0.03, 0.8276], ["Hf", 0.9916, 0.2216, 0.4184], ["O", 0.3743, 0.787, 0.5405], ["O", 0.5754, 0.6948, 0.5901], ["H", 0.9241, 0.5389, 0.2991], ["H", 0.2138, 0.3407, 0.3526], ["H", 0.5664, 0.0341, 0.2412], ["H", 0.429, 0.5158, 0.2839], ["H", 0.9239, 0.2553, 0.8418], ["H", 0.1227, 0.5706, 0.8777], ["H", 0.8065, 0.6036, 0.9031], ["H", 0.58, 0.9917, 0.8645]]}, "structure_after_r2scan": {"lattice_angstrom": [[11.424, 0.0, 0.0], [-5.712, 9.894, 0.0], [0.0, 0.0, 22.901]], "sites_fractional": [["W", 0.0733, 0.6186, 0.0827], ["Se", 0.7397, 0.285, 0.0083], ["Se", 0.7372, 0.2838, 0.155], ["W", 0.2372, 0.9502, 0.0815], ["Se", 0.9079, 0.6195, 0.0104], ["Se", 0.9051, 0.6183, 0.155], ["W", 0.0723, 0.1187, 0.0818], ["Se", 0.7391, 0.7838, 0.0075], ["Se", 0.7373, 0.7842, 0.1543], ["W", 0.238, 0.4508, 0.0819], ["Se", 0.9063, 0.1192, 0.0083], ["Se", 0.9043, 0.1163, 0.1545], ["W", 0.4033, 0.7842, 0.0815], ["Se", 0.07, 0.4503, 0.0097], ["Se", 0.0715, 0.4505, 0.1554], ["W", 0.4027, 0.2837, 0.0807], ["Se", 0.0711, 0.9518, 0.0087], ["Se", 0.0719, 0.9517, 0.155], ["W", 0.5715, 0.6186, 0.0808], ["Se", 0.2368, 0.2849, 0.0079], ["Se", 0.2389, 0.2847, 0.1548], ["W", 0.7397, 0.9505, 0.0804], ["Se", 0.4035, 0.6188, 0.0093], ["Se", 0.4054, 0.6181, 0.1546], ["W", 0.5719, 0.1191, 0.081], ["Se", 0.237, 0.7837, 0.0084], ["Se", 0.2393, 0.7859, 0.1555], ["W", 0.7393, 0.4505, 0.0818], ["Se", 0.4036, 0.1163, 0.0079], ["Se", 0.4039, 0.1185, 0.1533], ["W", 0.9049, 0.7855, 0.082], ["Se", 0.5722, 0.4497, 0.009], ["Se", 0.5707, 0.4507, 0.1536], ["W", 0.904, 0.2838, 0.0824], ["Se", 0.5712, 0.951, 0.0081], ["Se", 0.5734, 0.9509, 0.1522], ["Hf", 0.4377, 0.1182, 0.8175], ["Hf", 0.679, 0.0061, 0.408], ["Hf", 0.5219, 0.6599, 0.3901], ["O", 0.3952, 0.1173, 0.6341], ["O", 0.8554, 0.6802, 0.672], ["O", 0.1668, 0.2605, 0.3621], ["O", 0.3101, 0.1942, 0.4996], ["O", 0.3761, 0.2472, 0.8522], ["O", 0.0469, 0.9093, 0.8656], ["Sc", 0.4146, 0.4131, 0.5005], ["O", 0.4407, 0.5013, 0.9033], ["O", 0.6531, 0.2165, 0.6028], ["O", 0.2177, 0.7328, 0.4394], ["O", 0.6024, 0.5535, 0.8057], ["O", 0.0475, 0.4305, 0.4166], ["Hf", 0.2516, 0.6941, 0.6035], ["Hf", 0.3899, 0.0249, 0.3261], ["O", 0.0348, 0.4713, 0.7201], ["O", 0.9569, 0.7687, 0.7737], ["O", 0.4656, 0.2627, 0.7507], ["O", 0.0908, 0.7166, 0.6313], ["O", 0.6052, 0.9078, 0.7314], ["O", 0.4559, 0.038, 0.7391], ["O", 0.3081, 0.5905, 0.6505], ["O", 0.8647, 0.0344, 0.8209], ["Hf", 0.5658, 0.2436, 0.6873], ["Hf", 0.2405, 0.0798, 0.5698], ["Hf", 0.968, 0.7949, 0.6052], ["O", 0.2036, 0.3683, 0.4756], ["O", 0.7442, 0.9791, 0.4892], ["O", 0.6969, 0.3703, 0.3682], ["O", 0.0075, 0.5997, 0.8423], ["O", 0.8562, 0.6339, 0.5556], ["Hf", 0.1225, 0.3426, 0.5604], ["Hf", 0.1217, 0.8044, 0.8287], ["O", 0.341, 0.3908, 0.7021], ["O", 0.3218, 0.9721, 0.537], ["O", 0.5247, 0.0754, 0.2652], ["Hf", 0.7546, 0.0813, 0.7709], ["O", 0.6026, 0.6649, 0.6969], ["Hf", 0.4901, 0.015, 0.5882], ["Hf", 0.687, 0.8531, 0.6602], ["O", 0.3291, 0.908, 0.8409], ["O", 0.6456, 0.5826, 0.4058], ["Sc", 0.2889, 0.2578, 0.7721], ["Sc", 0.884, 0.9079, 0.3872], ["O", 0.6785, 0.8422, 0.3669], ["O", 0.8705, 0.9193, 0.6106], ["O", 0.9643, 0.1949, 0.5048], ["O", 0.7872, 0.3815, 0.5008], ["O", 0.3274, 0.401, 0.5786], ["O", 0.8013, 0.5081, 0.7574], ["O", 0.4892, 0.7743, 0.8473], ["Hf", 0.2585, 0.1649, 0.4121], ["Sc", 0.5435, 0.3962, 0.354], ["O", 0.0998, 0.1495, 0.5807], ["O", 0.9216, 0.3006, 0.5833], ["O", 0.505, 0.8282, 0.4393], ["O", 0.3786, 0.1927, 0.3364], ["O", 0.0671, 0.9224, 0.538], ["O", 0.8281, 0.8168, 0.4716], ["Hf", 0.2196, 0.4677, 0.7216], ["Hf", 0.0966, 0.7575, 0.374], ["Hf", 0.7464, 0.6649, 0.7459], ["O", 0.7286, 0.2353, 0.7248], ["Hf", 0.9855, 0.6221, 0.7105], ["O", 0.5119, 0.0219, 0.3868], ["Hf", 0.4321, 0.8424, 0.7819], ["O", 0.862, 0.4634, 0.6461], ["Hf", 0.8574, 0.4206, 0.4132], ["O", 0.9215, 0.6182, 0.4349], ["Hf", 0.573, 0.8104, 0.5252], ["O", 0.2107, 0.5783, 0.8947], ["O", 0.4572, 0.6109, 0.4792], ["O", 0.9846, 0.5662, 0.3383], ["O", 0.5673, 0.0545, 0.5031], ["Hf", 0.5475, 0.4277, 0.8701], ["O", 0.3639, 0.8719, 0.6473], ["O", 0.3257, 0.5792, 0.3759], ["Sc", 0.4709, 0.5097, 0.6394], ["O", 0.7589, 0.5143, 0.8926], ["O", 0.8049, 0.2157, 0.4284], ["O", 0.1699, 0.5408, 0.542], ["Hf", 0.7303, 0.433, 0.579], ["O", 0.2705, 0.9858, 0.4119], ["Hf", 0.824, 0.4273, 0.8287], ["O", 0.2393, 0.3982, 0.8024], ["Sc", 0.2661, 0.9544, 0.6998], ["O", 0.2371, 0.8409, 0.3134], ["O", 0.6231, 0.2907, 0.8451], ["O", 0.0883, 0.1354, 0.7436], ["O", 0.627, 0.9476, 0.599], ["Hf", 0.7712, 0.6247, 0.4739], ["Hf", 0.2351, 0.5599, 0.4507], ["Hf", 0.8971, 0.3115, 0.6674], ["O", 0.0512, 0.0688, 0.4375], ["O", 0.8768, 0.2773, 0.8206], ["Hf", 0.3548, 0.5757, 0.8514], ["O", 0.5893, 0.4091, 0.6434], ["O", 0.9977, 0.8488, 0.354], ["O", 0.2281, 0.0307, 0.7772], ["O", 0.8324, 0.8764, 0.729], ["Sc", 0.7766, 0.1957, 0.5203], ["O", 0.61, 0.4748, 0.5239], ["O", 0.1196, 0.9781, 0.6525], ["O", 0.5117, 0.5442, 0.3128], ["O", 0.8716, 0.0777, 0.3699], ["Hf", 0.3816, 0.9191, 0.4602], ["Hf", 0.9858, 0.9664, 0.7946], ["Hf", 0.0146, 0.0944, 0.6628], ["O", 0.4115, 0.3584, 0.4163], ["O", 0.0841, 0.3075, 0.6594], ["O", 0.3225, 0.6429, 0.767], ["Sc", 0.9419, 0.0033, 0.5174], ["O", 0.8443, 0.1016, 0.6873], ["O", 0.1757, 0.7722, 0.7442], ["O", 0.5931, 0.0397, 0.8287], ["Hf", 0.0096, 0.2334, 0.4192], ["O", 0.3941, 0.8002, 0.5411], ["O", 0.5936, 0.7063, 0.5902], ["H", 0.9935, 0.5418, 0.2992], ["H", 0.2324, 0.3535, 0.3526], ["H", 0.5759, 0.0446, 0.2437], ["H", 0.4399, 0.5268, 0.2859], ["H", 0.9426, 0.2686, 0.8439], ["H", 0.1285, 0.5724, 0.8783], ["H", 0.8216, 0.6062, 0.9036], ["H", 0.5966, 0.0007, 0.8658]]}, "definitions": "The barrier for holes is the channel's valence edge less the insulator's, and that for electrons is the insulator's conduction edge less the channel's. By our own rule, the glass's valence edge passes over one filled level for every 20 anions, which in oxides usually puts it 0.2 to 0.7 eV under the highest, and with nitrogen can put it further. Its conduction edge passes over up to as many empty levels that are spread over fewer than ten atoms.", "run_times": ["r²SCAN and HSE06 on the channel in our DFT code, 2 runs (3 to 12 atoms): 24 to 45 s each on 16 vCPUs (AMD EPYC, Intel Xeon).", "melt, quench and vibrations of the glass with PET-MAD, 6 runs (87 atoms): 2,039 to 2,196 s each on 4 vCPUs (AMD EPYC).", "r²SCAN relaxation of the glass in our DFT code, 6 runs (87 atoms): 123 to 295 s each on 16 vCPUs (AMD EPYC, Intel Xeon).", "levels of the glass in our DFT code, once with HSE06 and twice with dielectric-dependent PBE0, 6 runs (87 atoms): 292 to 955 s each on 16 vCPUs (AMD EPYC, Intel Xeon).", "melt and quench of the film with PET-MAD, 16 runs (128 atoms): 948 to 3,147 s each on 4 vCPUs (AMD EPYC, Intel Xeon).", "relaxation of the sheet on the film with PET-MAD and D3, 16 runs (164 atoms): 314 to 752 s each on 4 vCPUs (AMD EPYC, Intel Xeon).", "r²SCAN+rVV10 relaxation of the stack in our DFT code, 16 runs (164 atoms): 110 to 326 s each on 16 vCPUs (AMD EPYC, Intel Xeon)."]}